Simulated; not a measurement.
{"formula": "Sr5Si2Sb", "space_group": "I4/mcm", "property": "magnetic ground state among collinear orders", "method": {"name": "r²SCAN", "program": "dft", "known_error": "On insulators without a U in our tests, it told rightly whether a magnet has a net moment or is an antiferromagnet in 124 of 135, missed measured ordered moments by 0.4 μB on average, and gave an order to 9 of 22 that really have none. Its competing phases and elements may have used any of our builds. Put on one zero, their energies agreed within 0.13 meV per atom in nine of ten, but about one magnetic run in fifty ended in another state."}, "notes": ["The moments are spins alone, and a site's is that within a sphere whose radius is about 0.4 of its atom's shortest bond.", "A label such as Sr2 counts that element's sites, in the structure's order.", "The values leave out spin–orbit coupling."], "caution": "Some of these results are doubtful; see the notes after them.", "values": {"magnetic_order": "antiferromagnetic", "kind_of_order_is_decided_in_this_method": true, "net_moment_μB_per_formula_unit": 0.0, "site_moments_μB": {"Sr2": [0.04, -0.04, 0.03, -0.03], "Sb": [0.02, -0.02]}, "list_of_orders": [{"order": "the ground state's order (spins opposed in half of the Sr2–Sr2 pairs at 3.90 Å and half at 4.37 Å)", "energy_meV_per_magnetic_atom": -5.6}, {"order": "spins opposed in none of the Sr2–Sr2 pairs at 3.90 Å and all at 4.37 Å", "energy_meV_per_magnetic_atom": -4.0}, {"order": "spins opposed in all of the Sr2–Sr2 pairs at 3.90 Å and all at 4.37 Å", "energy_meV_per_magnetic_atom": -2.8}, {"order": "parallel spins", "energy_meV_per_magnetic_atom": 0}]}, "structure": {"cell": {"a": 8.267, "c": 15.614}, "sites": [["Sr", "4c", 0, 0, 0], ["Sr", "16l", 0.1718, 0.6718, 0.1398], ["Si", "8h", 0.3908, 0.8908, 0], ["Sb", "4a", 0, 0, 0.25]], "relaxed_in": "r²SCAN", "starting_structure": "a calculated one from the Alexandria database"}, "ground_state": {"method": "r²SCAN", "program": "dft", "energy_above_hull_meV_per_atom": 0}, "notes_on_the_results": {"notes": ["By their coarse meshes of k-points, the list's energies can be several meV off.", "Spins are opposed in half of the Sr2–Sr2 pairs at 3.90 Å and in none at 4.02 Å. Each spin is spread over several atoms or lies between them. The spin density's absolute value adds up to 0.88 μB per formula unit, and the moments within atomic spheres, without their signs, to 0.17. The state that counts as parallel spins has a net moment of 1.00 μB per formula unit.", "This is the lowest state found from 17 collinear starts. The list's distances and energies, per magnetic atom, are from rougher runs with fewer k-points, on the structure relaxed from parallel spins. With the full k-points, and relaxed only where that promised a gain, this state lies 5.3 meV per magnetic atom below parallel spins. Relaxing this order promised next to no gain, so its structure is the one to which the parallel start relaxed. Most of the moment lies outside the spheres of the atoms that count as magnetic, so these energies aren't couplings between those atoms' spins. The list leaves out the starts that lost their opposed spins, or that were compared only on other k-points. The atoms that count as magnetic here are 4/5 of the Sr."]}}